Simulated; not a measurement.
{"material": "amorphous SiO₂/largely crystalline HfO₂ with an oxide layer of 75% Li and 25% Th", "family": "dipole layers between amorphous silica and largely crystalline hafnia", "design": {"dopant": "Th", "codopant": "Li", "share": 75}, "added_cations_1e14_per_cm2": {"Li": 5.44, "Th": 1.81}, "method": "Learned potentials made this structure. NEP89 quenched the two films, and PET-MAD relaxed them, and then, with every mass set to 25 u, melted the middle of the stack at 5000 K, held it at 3200 K for 4.5 ps, cooled it to 1400 K in 9 ps and then to 100 K, and relaxed it. r²SCAN at 500 eV (PAW, Γ point, dipole correction) then relaxed it for up to 12 steps, towards 0.12 eV/Å. Atoms tagged 0 stayed where the potentials put them, and those tagged 2 moved as one body. The undoped stacks' and crystalline oxides' values were calculated beforehand in the DFT code, with the same PAW files. A threshold shift is the vacuum step of a blank, which is the same stack with a layer of HfO₂, less this stack's.", "check_against_measurements": "This method missed its check: for six elements, differences between mean shifts were 0.32 V off, where 0.25 was allowed and predicting no change gives 0.44. That supports a large change's direction, and not its size. The other quantities are unchecked. No measured shift was compared for Li. No measured shift was compared for Th.", "limits": "There is no silicon channel, gate metal or fixed charge, and the layer was put at the interface by hand. The potentials have no explicit long-range electrostatics. PET-MAD's energies favour large dipoles more than r²SCAN's do, so it probably exaggerates differences between layers. The slab's free faces can set its gap. The melt's height is fixed by an assumed volume for each oxide, which the added thickness mostly repeats.", "note": "This is one small glass. Its step scatters from glass to glass by 0.6 to 1.2 V, depending on the layer, so only the mean of many is a prediction. A state's shares are as the DFT code divides it among the atoms, and another division would give other shares.", "zero_of_the_shifts": "The blank only adds HfO₂ to HfO₂, which should shift nothing, yet its vacuum step lies 0.26 ± 0.05 V from that of the stack with no layer, for an unknown cause. So the zero of these shifts is unsure by about that much, and those from the blank were mostly more negative than the measured ones.", "threshold_shift_of_all_cells_V": {"mean": -0.895, "standard_error": 0.072, "cells": 128, "mean_from_the_stack_with_no_layer": -0.631}, "r2SCAN": {"vacuum_step_hafnia_less_silica_eV": -0.465, "slab_gap_eV": 4.48, "highest_filled_state_shares": {"Si": 0.04, "O": 0.95, "Hf": 0.0, "Th": 0.0, "Li": 0.01}, "lowest_empty_state_shares": {"Si": 0.01, "O": 0.44, "Hf": 0.46, "Th": 0.08, "Li": 0.01}, "threshold_shift_V": 0.068, "largest_force_left_eV_per_angstrom": 0.115, "dopants": {"Li": {"effective_coordination_number": 3.22, "oxygen_bond_angstrom": 1.971, "share_of_its_oxygens_on_Si": 0.75, "share_of_its_oxygens_on_Hf": 0.44}, "Th": {"effective_coordination_number": 5.59, "oxygen_bond_angstrom": 2.363, "share_of_its_oxygens_on_Si": 0.77, "share_of_its_oxygens_on_Hf": 0.69}}, "Si_O_Si_bridges": 40, "oxygens_on_one_Si": 17, "O_O_bonds": 0}, "structure_from_the_learned_potentials": {"cell_angstrom": [10.5, 10.5, 29.0], "elements": "Si O O Si Si Si Si O O Si Si O Si O O O O O O Si O O Si O O O O Si O Si O Si O O O O O O Si O O O Si O Si O Si Si O Si O Si Si O O Si O O O O O O O Si O Si O O O O O O O O O O Hf O O O O O O Hf Hf O Hf Hf Hf Hf O Hf O O Hf Hf Hf O O O O O O Hf Hf O O O O O O O Hf O O Hf O O O O O Hf O Hf O O O O O O O Hf O Hf O Hf Hf O O O Hf O Hf Hf O Th O Li Li Li Li O O Li Li O O O Th", "tags": "111001111100101010001101100110101000101010111000011100101001101101110101111211211211111112111211211121221121112122111221211122121221121121112211111111111111111", "positions_angstrom": [[3.097, 9.214, 15.77], [6.846, 9.692, 15.205], [3.336, 8.137, 11.738], [3.596, 3.694, 6.647], [5.059, 10.08, 8.466], [8.679, 5.57, 14.941], [2.295, 5.478, 12.488], [7.914, 6.996, 14.747], [8.096, 6.35, 11.565], [0.128, 1.046, 12.754], [6.963, 6.134, 8.234], [6.933, 4.547, 8.524], [9.502, 9.664, 11.07], [4.485, 0.013, 5.256], [6.944, 2.184, 16.476], [4.47, 0.942, 7.77], [1.536, 1.317, 17.172], [0.477, 1.61, 7.914], [4.698, 9.013, 7.319], [1.615, 8.083, 7.105], [3.697, 5.578, 13.313], [10.404, 5.988, 9.316], [4.222, 6.594, 6.599], [10.288, 4.591, 11.428], [8.243, 3.841, 10.589], [10.227, 4.294, 7.256], [6.672, 10.283, 8.633], [4.627, 9.038, 11.448], [4.666, 4.932, 10.562], [5.058, 1.201, 6.253], [3.048, 0.326, 15.484], [3.952, 9.093, 5.855], [0.001, 8.637, 11.821], [4.401, 7.62, 5.319], [2.312, 8.982, 5.896], [0.42, 6.954, 7.033], [9.297, 0.428, 12.093], [8.428, 6.353, 7.531], [4.455, 3.548, 9.801], [5.656, 6.439, 7.342], [8.095, 8.931, 10.866], [4.059, 3.789, 8.194], [2.496, 2.419, 12.04], [3.457, 2.6, 10.763], [7.279, 3.284, 9.459], [4.502, 2.638, 5.802], [7.608, 0.792, 7.734], [0.862, 3.185, 7.731], [8.03, 2.126, 8.606], [7.26, 7.564, 10.929], [3.03, 1.881, 13.498], [0.754, 4.925, 10.188], [9.959, 5.845, 7.772], [2.048, 3.235, 6.63], [6.809, 7.157, 9.445], [10.395, 0.1, 8.167], [7.309, 4.165, 12.736], [1.39, 3.783, 9.157], [3.802, 5.15, 5.998], [4.514, 9.596, 9.902], [4.86, 10.281, 12.464], [8.996, 0.065, 7.305], [1.948, 3.892, 12.546], [7.006, 3.367, 14.11], [0.916, 9.347, 7.906], [8.656, 4.826, 11.904], [5.838, 2.668, 9.888], [5.863, 7.948, 11.667], [6.688, 1.162, 6.418], [2.034, 5.791, 10.853], [2.917, 7.122, 7.514], [7.782, 4.254, 15.27], [3.209, 7.874, 20.042], [1.553, 3.82, 18.997], [10.368, 9.29, 18.841], [6.891, 0.239, 23.744], [0.972, 4.866, 17.288], [1.317, 6.496, 13.24], [8.821, 6.015, 22.104], [9.7, 2.189, 18.83], [4.133, 10.488, 19.794], [10.085, 3.975, 21.362], [7.582, 7.18, 17.448], [1.326, 1.674, 15.177], [9.621, 7.461, 17.813], [2.893, 9.205, 17.406], [3.248, 0.717, 18.132], [6.15, 6.431, 18.846], [0.42, 2.384, 20.427], [5.418, 5.816, 22.613], [9.824, 5.316, 18.698], [5.695, 2.337, 20.899], [10.019, 10.344, 9.713], [3.731, 9.407, 22.572], [6.392, 10.31, 18.929], [10.448, 5.854, 20.697], [7.757, 7.594, 21.398], [2.023, 8.307, 15.03], [5.368, 3.376, 14.164], [9.914, 1.083, 15.982], [6.803, 4.817, 23.587], [4.507, 8.738, 15.122], [0.523, 7.516, 21.868], [5.651, 9.858, 22.553], [3.131, 7.213, 18.216], [6.71, 8.396, 19.738], [7.565, 2.682, 21.654], [6.411, 6.064, 20.84], [6.683, 4.56, 18.328], [5.068, 7.651, 17.596], [2.143, 2.478, 21.488], [4.166, 5.579, 19.088], [2.895, 0.55, 21.316], [6.216, 7.886, 22.724], [9.276, 7.47, 19.968], [6.3, 7.728, 15.839], [4.186, 2.619, 19.316], [6.536, 0.271, 20.936], [4.777, 4.102, 21.59], [1.322, 3.655, 15.641], [3.664, 6.547, 23.116], [3.141, 4.221, 20.279], [4.122, 3.08, 16.469], [10.286, 0.565, 17.922], [8.7, 9.273, 22.015], [10.044, 0.807, 21.459], [2.792, 5.66, 16.673], [9.056, 2.402, 23.693], [8.098, 10.47, 17.778], [1.992, 5.641, 21.081], [4.611, 1.293, 22.14], [7.971, 0.694, 15.829], [1.12, 6.869, 18.08], [8.333, 0.931, 22.574], [9.881, 8.671, 16.224], [10.36, 9.238, 20.874], [8.457, 4.058, 22.789], [5.391, 5.954, 15.513], [1.598, 0.808, 19.558], [6.652, 1.87, 19.168], [2.614, 7.674, 21.871], [1.61, 9.605, 21.62], [5.682, 2.946, 17.73], [3.966, 4.699, 15.269], [10.461, 2.328, 13.706], [10.495, 8.148, 14.157], [5.134, 0.527, 17.45], [3.91, 6.565, 10.391], [8.534, 3.847, 18.565], [1.575, 7.858, 11.265], [3.362, 7.588, 13.635], [0.722, 10.47, 13.856], [9.887, 5.842, 16.059], [0.368, 4.105, 13.735], [5.376, 4.802, 12.302], [7.327, 1.756, 14.041], [9.388, 5.265, 13.505], [1.25, 1.454, 11.623], [5.021, 0.842, 14.309]]}, "structure_after_r2SCAN": {"cell_angstrom": [10.5, 10.5, 29.0], "elements": "Si O O Si Si Si Si O O Si Si O Si O O O O O O Si O O Si O O O O Si O Si O Si O O O O O O Si O O O Si O Si O Si Si O Si O Si Si O O Si O O O O O O O Si O Si O O O O O O O O O O Hf O O O O O O Hf Hf O Hf Hf Hf Hf O Hf O O Hf Hf Hf O O O O O O Hf Hf O O O O O O O Hf O O Hf O O O O O Hf O Hf O O O O O O O Hf O Hf O Hf Hf O O O Hf O Hf Hf O Th O Li Li Li Li O O Li Li O O O Th", "tags": "111001111100101010001101100110101000101010111000011100101001101101110101111211211211111112111211211121221121112122111221211122121221121121112211111111111111111", "positions_angstrom": [[3.167, 9.129, 15.701], [6.948, 9.59, 15.071], [3.386, 8.064, 11.696], [3.596, 3.694, 6.647], [5.059, 10.08, 8.466], [8.761, 5.509, 14.918], [2.373, 5.445, 12.416], [7.981, 6.92, 14.71], [8.14, 6.357, 11.556], [0.19, 0.998, 12.712], [6.963, 6.134, 8.234], [6.933, 4.547, 8.524], [9.533, 9.643, 11.046], [4.485, 0.013, 5.256], [6.855, 2.005, 16.256], [4.47, 0.942, 7.77], [1.6, 1.212, 17.088], [0.477, 1.61, 7.914], [4.698, 9.013, 7.319], [1.615, 8.083, 7.105], [3.752, 5.517, 13.284], [10.404, 5.988, 9.313], [4.222, 6.594, 6.599], [10.313, 4.575, 11.406], [8.259, 3.844, 10.579], [10.227, 4.294, 7.256], [6.672, 10.283, 8.633], [4.654, 9.017, 11.452], [4.646, 4.918, 10.561], [5.058, 1.201, 6.253], [3.103, 0.235, 15.398], [3.952, 9.093, 5.855], [0.044, 8.608, 11.764], [4.401, 7.62, 5.319], [2.312, 8.982, 5.896], [0.42, 6.954, 7.033], [9.336, 0.391, 12.086], [8.428, 6.353, 7.531], [4.467, 3.532, 9.792], [5.656, 6.439, 7.342], [8.132, 8.917, 10.817], [4.059, 3.789, 8.194], [2.543, 2.378, 12.0], [3.487, 2.544, 10.709], [7.292, 3.288, 9.457], [4.502, 2.638, 5.802], [7.608, 0.792, 7.734], [0.862, 3.185, 7.731], [8.03, 2.126, 8.606], [7.287, 7.56, 10.924], [3.08, 1.903, 13.482], [0.768, 4.927, 10.174], [9.959, 5.845, 7.772], [2.048, 3.235, 6.63], [6.793, 7.138, 9.457], [10.395, 0.1, 8.167], [7.349, 4.186, 12.732], [1.39, 3.783, 9.157], [3.802, 5.15, 5.998], [4.533, 9.576, 9.902], [4.842, 10.257, 12.476], [8.996, 0.065, 7.305], [1.994, 3.868, 12.432], [7.1, 3.308, 14.072], [0.916, 9.347, 7.906], [8.694, 4.826, 11.89], [5.857, 2.67, 9.888], [5.922, 7.969, 11.7], [6.688, 1.162, 6.418], [2.061, 5.8, 10.794], [2.917, 7.122, 7.514], [7.902, 4.163, 15.251], [3.436, 7.751, 19.962], [1.694, 3.726, 18.917], [10.466, 9.217, 18.761], [7.063, 0.13, 23.64], [1.071, 4.787, 17.242], [1.377, 6.443, 13.171], [8.993, 5.906, 22.0], [9.823, 2.064, 18.749], [4.321, 10.4, 19.672], [10.257, 3.866, 21.258], [7.701, 7.062, 17.368], [1.41, 1.633, 15.112], [9.728, 7.403, 17.738], [2.967, 9.105, 17.333], [3.351, 0.665, 18.022], [6.279, 6.318, 18.757], [0.591, 2.272, 20.316], [5.59, 5.706, 22.509], [9.936, 5.181, 18.614], [5.861, 2.227, 20.794], [10.034, 10.366, 9.71], [3.903, 9.298, 22.468], [6.44, 10.175, 18.83], [10.615, 5.745, 20.593], [7.929, 7.484, 21.293], [2.088, 8.219, 14.971], [5.458, 3.317, 14.142], [9.973, 1.063, 15.879], [6.975, 4.708, 23.483], [4.58, 8.64, 15.075], [0.695, 7.407, 21.763], [5.823, 9.749, 22.449], [3.253, 7.129, 18.129], [6.855, 8.285, 19.657], [7.737, 2.573, 21.55], [6.582, 5.946, 20.731], [6.814, 4.436, 18.236], [5.201, 7.611, 17.548], [2.315, 2.37, 21.384], [4.311, 5.466, 18.975], [3.067, 0.441, 21.212], [6.388, 7.777, 22.62], [9.433, 7.359, 19.873], [6.365, 7.646, 15.774], [4.313, 2.51, 19.208], [6.708, 0.162, 20.832], [4.949, 3.993, 21.486], [1.435, 3.62, 15.567], [3.836, 6.438, 23.011], [3.302, 4.113, 20.193], [4.159, 2.938, 16.401], [10.334, 0.45, 17.785], [8.872, 9.164, 21.911], [10.216, 0.698, 21.355], [2.888, 5.59, 16.634], [9.228, 2.294, 23.589], [8.15, 10.394, 17.637], [2.164, 5.532, 20.977], [4.783, 1.184, 22.036], [8.057, 0.585, 15.693], [1.22, 6.775, 18.078], [8.505, 0.822, 22.47], [9.973, 8.671, 16.179], [10.527, 9.137, 20.789], [8.629, 3.949, 22.684], [5.454, 5.84, 15.505], [1.784, 0.704, 19.483], [6.748, 1.747, 19.025], [2.786, 7.565, 21.767], [1.782, 9.496, 21.516], [5.778, 2.857, 17.629], [4.013, 4.6, 15.211], [10.548, 2.297, 13.641], [10.567, 8.085, 14.09], [5.2, 0.374, 17.304], [3.872, 6.54, 10.248], [8.653, 3.72, 18.533], [1.615, 7.812, 11.22], [3.439, 7.534, 13.595], [0.782, 10.416, 13.805], [9.994, 5.815, 15.998], [0.437, 4.081, 13.648], [5.444, 4.834, 12.269], [7.439, 1.71, 13.916], [9.451, 5.237, 13.472], [1.32, 1.383, 11.584], [5.094, 0.835, 14.336]]}, "run_times": ["melt and quench of 2 cells with the learned potential PET-MAD, 64 runs (159 atoms): 2,558 to 6,768 s each on 4 vCPUs (AMD EPYC, Intel Xeon).", "r²SCAN relaxation, 128 runs (159 atoms): 116 to 1,027 s each on 16 vCPUs (AMD EPYC, Intel Xeon).", "HSE06 single point, 4 runs (159 atoms): 545 to 753 s each on 16 vCPUs (Intel Xeon)."]}